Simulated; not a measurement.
{"formula": "Sr2LuPaO6", "space_group": "P2_1/c", "property": "band gap", "method": {"name": "HSE06, without phonons or spin–orbit coupling, but for the values that name the coupling", "program": "dft", "known_error": "In our three tests on gaps that end in an empty f level, HSE06 without spin–orbit coupling lay 0 to 1.1 eV above the measured optical gap."}, "notes": ["The change that spin–orbit coupling makes to the gap is from HSE06 made self-consistent with it.", "Coordinates of k are in the reciprocal axes of the conventional cell.", "The remaining notes are on the crystal's structure and ground state.", "Few compounds of Pa have been made, so a missing competing phase is likelier than usual."], "structure": {"cell": {"a": 5.94, "b": 6.063, "c": 10.352, "beta": 125.18}, "sites": [["Sr", "4e", 0.261, 0.0433, 0.7495], ["Lu", "2a", 0, 0, 0], ["Pa", "2d", 0.5, 0, 0.5], ["O", "4e", 0.1542, 0.0358, 0.2523], ["O", "4e", 0.257, 0.7022, 0.0509], ["O", "4e", 0.3516, 0.208, 0.0536]], "relaxed_in": "r²SCAN", "starting_structure": "a guess, made by putting other elements into a known structure and scaling its cell"}, "values": {"band_gap_eV": 5.36, "gap_type": "indirect", "valence_top_at": "Γ", "conduction_bottom_at": "zone-boundary point k = (0.5, 0, −1)", "least_direct_gap_eV": 5.45, "least_direct_gap_at": "Γ", "band_gap_with_spin_orbit_eV": 5.12, "least_direct_gap_with_spin_orbit_eV": 5.2}, "ground_state": {"method": "r²SCAN", "program": "dft", "energy_above_hull_meV_per_atom": 0, "band_gap_eV": 3.65, "band_gap_with_spin_orbit_eV": 3.34, "magnetic_order": "none"}, "run_times": {"this_property": ["HSE06 single point with band energies, 2 runs (20 atoms): 95 s (24 k-points, bands at 5 k-points) and 2.2 min (18 k-points, bands at 2 k-points) on 16 vCPUs (Intel Xeon).", "HSE06+SOC single point with band energies (20 atoms, 18 k-points, bands at 2 k-points): 5.9 min on 32 vCPUs (Intel Xeon).", "Together these used 4.2 vCPU-hours."]}}